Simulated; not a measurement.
{"formula": "ScRu3Ga2", "space_group": "Cmmm", "property": "Mössbauer parameters", "of": {"nucleus": "99Ru"}, "method": {"name": "r²SCAN", "program": "dft", "known_error": "In our tests its isomer shifts missed 11 measured ones by 0.06 mm/s on average, of a range of 1.9."}, "notes": ["The parameters are for atoms at rest. Velocities are for the γ ray of 89.4 keV. The coupling is eQVzz, for the excited level's tabulated quadrupole moment Q of +231 mb (Stone, IAEA, INDC(NDS)-0833, 2021). A site's number counts its element's sites in the structure's order.", "The hyperfine field rests on the calculated magnetic order, leaves out its orbital and dipolar parts, which can be as large, and isn't given as a value. In our tests on two oxides, with parallel spins, it was 0.9 and 2.9 times the measured one.", "The isomer shift is against Ru metal, from the density at the nucleus by a straight line that is fitted to the measured shifts of 11 sites. Four of those are complex ions, which we calculated in salts of our own choice. We haven't compared this nucleus's calculated couplings with measured ones.", "The gradients are those of the magnetic state, whose order, uneven filling of the orbitals or slight distortion can give a site a gradient or an asymmetry that the structure's symmetry forbids."], "caution": "The crystal's structure or ground state is in some doubt; see the notes after the results.", "structure": {"cell": {"a": 4.29, "b": 12.914, "c": 3.126}, "sites": [["Sc", "2a", 0, 0, 0], ["Ru", "2c", 0.5, 0, 0.5], ["Ru", "4j", 0, 0.1814, 0.5], ["Ga", "4i", 0, 0.3418, 0]], "relaxed_in": "r²SCAN", "starting_structure": "a calculated one from the Alexandria database"}, "values": {"sites": {"Ru1": {"isomer_shift_mm_per_s": -0.38, "quadrupole_coupling_mm_per_s": 0.71, "Vzz_1e21_V_per_m2": 9.19, "asymmetry": 0.18, "Vzz_axis": "along a", "contact_hyperfine_field_T": null}, "Ru2": {"isomer_shift_mm_per_s": -0.49, "quadrupole_coupling_mm_per_s": 0.22, "Vzz_1e21_V_per_m2": 2.78, "asymmetry": 0.71, "Vzz_axis": "along c", "contact_hyperfine_field_T": null}}, "mean_isomer_shift_mm_per_s": -0.45}, "ground_state": {"method": "r²SCAN", "program": "dft", "energy_above_hull_meV_per_atom": 7, "magnetic_order": "ferromagnetic", "kind_of_order_is_decided_in_this_method": false}, "notes_on_the_results": {"notes": ["At Ru1 the calculation gives a contact hyperfine field of −3.3 T, counted as positive along the crystal's net spin moment.", "At Ru2 the calculation gives a contact hyperfine field of −6.4 T, counted as positive along the crystal's net spin moment.", "By Löwdin's projections, Ru1's d orbitals hold 7.57 electrons, and dxy + dx²−y² − (dxz + dyz)/2 − dz² is −0.12, with z along the axis of Vzz; Ru2's d orbitals hold 7.45 electrons, and dxy + dx²−y² − (dxz + dyz)/2 − dz² is +0.02, with z along the axis of Vzz. These counts move charge from anions to cations, so they compare only between sites with like neighbours, and to about 0.03 electron. A positive imbalance makes Vzz more positive, but uneven p orbitals, which aren't counted, often outweigh it.", "The remaining notes are on the crystal's structure and ground state.", "The crystal lies 7 meV per atom above another structure of this formula, one built by analogy with a form of HfRu₃Ga₂, in space group P-3m1.", "The magnetic order is undecided, since the lowest states are too close to rank with confidence. DFT often gives a metal weak moments that the real one lacks, so this one's may not be real.", "The ground state leaves out spin–orbit coupling, which is strong on Ru, and can change or remove the moments, and with them the order and any gap."]}, "run_times": {"this_property": ["r²SCAN single point with electric field gradients, 2 runs (6 atoms, spin-polarised): 37 s (2,176 k-points) and 46 s (4,480 k-points) on 16 vCPUs (AMD EPYC).", "r²SCAN single point (6 atoms, 960 k-points, spin-polarised): 82 s on 4 vCPUs (AMD EPYC).", "Together these used 28 vCPU-minutes."]}}